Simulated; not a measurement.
{"formula": "KCaYCl6", "space_group": "P-31c", "property": "band gap", "method": {"name": "HSE06, without phonons or spin–orbit coupling, but for the values that name the coupling", "program": "dft"}, "notes": ["HSE06's band edges were sought on its k-mesh, at points where the ground state's bands lie at or near their edges, and where its own levels pointed to a narrower gap. So a place that symmetry doesn't fix is usually taken from those bands, and is only rough.", "Coordinates of k are in the reciprocal axes of the conventional cell."], "structure": {"cell": {"a": 7.016, "c": 12.85}, "sites": [["K", "2b", 0, 0, 0], ["Ca", "2c", "1/3", "2/3", 0.25], ["Y", "2d", "2/3", "1/3", 0.25], ["Cl", "12i", 0.0092, 0.3724, 0.6335]], "relaxed_in": "r²SCAN+rVV10", "starting_structure": "a calculated one from the Alexandria database"}, "values": {"band_gap_eV": 6.72, "gap_type": "indirect", "valence_top_at": "near k = (0.22, 0, 0)", "conduction_bottom_at": "M", "least_direct_gap_eV": 6.77, "least_direct_gap_at": "M", "band_gap_with_spin_orbit_eV": 6.71}, "ground_state": {"method": "r²SCAN+rVV10", "program": "dft", "energy_above_hull_meV_per_atom": 20, "band_gap_eV": 5.78, "magnetic_order": "none"}, "notes_on_the_results": {"notes": ["At their nearest, the two edges' k-points lie 0.29 Å⁻¹ apart.", "The gap with spin–orbit coupling is HSE06's, less the 0.01 eV that the coupling takes from the gap in r²SCAN on this structure."], "on_the_method": {"known_error": "In our tests on 19 halides to which it gave over 6 eV, HSE06 was 2 eV narrower than the measured gap on average."}}, "run_times": {"this_property": ["HSE06 single point with band energies (18 atoms, 12 k-points, bands at 4 k-points): 36 s on 16 vCPUs (Intel Xeon).", "r²SCAN single point, 2 runs (18 atoms): 17 s (75 k-points) and 18 s (32 k-points) on 4 vCPUs (Intel Xeon).", "r²SCAN single point with band energies, 2 runs (18 atoms, 32 k-points): 7 s (bands at 26 k-points) and 7 s (bands at 18 k-points) on 16 vCPUs.", "r²SCAN+SOC single point with band energies (18 atoms, 32 k-points, with a search for the band edges over many further k-points): 16 s on 16 vCPUs (Intel Xeon).", "Together these used 20 vCPU-minutes.", "Of these, the runs added for a study of the band edges with spin–orbit coupling (methods run: r²SCAN, r²SCAN+SOC) used 10 vCPU-minutes.", "A calculation may also rest on runs that weren't added for it."]}}